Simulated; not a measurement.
{"formula": "Ca2GaGeN", "space_group": "P2_1/m", "property": "electric field gradients and quadrupole couplings", "method": {"name": "r²SCAN", "program": "dft", "known_error": "In our tests on 74 crystals, 83 quadrupole couplings of various elements lay typically 10% from the measured ones, and within 25% four times in five, though small ones can be far off."}, "notes": ["The gradients are for atoms at rest. Vzz is the tensor's principal value of largest size. A coupling is the size of eQVzz/h, for the isotope's tabulated quadrupole moment Q (Stone, IAEA, INDC(NDS)-0833, 2021). A site's number counts its element's sites in the structure's order."], "caution": "Some of these results are doubtful; see the notes after them.", "structure": {"cell": {"a": 6.644, "b": 3.91, "c": 8.175, "beta": 108.13}, "sites": [["Ca", "2e", 0.1799, 0.25, 0.3725], ["Ca", "2e", 0.1942, 0.25, 0.9673], ["Ga", "2e", 0.5327, 0.25, 0.7516], ["Ge", "2e", 0.6879, 0.25, 0.3017], ["N", "2e", 0.8307, 0.25, 0.8303]], "relaxed_in": "r²SCAN", "starting_structure": "a calculated one, made by putting other elements into a structure from the Materials Project or the Crystallography Open Database and relaxing it with the learned potential PET-OMat"}, "values": {"sites": {"Ca1": {"Vzz_1e21_V_per_m2": 2.27, "asymmetry": 0.65, "isotope": "43Ca", "quadrupole_coupling_size_MHz": 2.24, "highest_NQR_line_MHz": 0.459}, "Ca2": {"Vzz_1e21_V_per_m2": -1.26, "asymmetry": 0.91, "isotope": "43Ca", "quadrupole_coupling_size_MHz": 1.24, "highest_NQR_line_MHz": 0.242}, "Ga": {"Vzz_1e21_V_per_m2": 17.7, "asymmetry": 0.32, "Vzz_axis": "along c", "isotope": "69Ga", "quadrupole_coupling_size_MHz": 73.1, "highest_NQR_line_MHz": 37.1}, "Ge": {"Vzz_1e21_V_per_m2": -1.64, "asymmetry": 0.02, "isotope": "73Ge", "quadrupole_coupling_size_MHz": 7.76, "highest_NQR_line_MHz": 1.29}, "N": {"Vzz_1e21_V_per_m2": 2.1, "asymmetry": 0.85, "isotope": "14N", "quadrupole_coupling_size_MHz": 1.04, "highest_NQR_line_MHz": 0.998}}}, "ground_state": {"method": "r²SCAN", "program": "dft", "energy_above_hull_meV_per_atom": 0, "magnetic_order": "none"}, "notes_on_the_results": {"notes": ["By Löwdin's projections, Ga's p orbital along the axis of Vzz holds 0.61 electrons, and the two across it 0.71 each on average. These counts move charge from anions to cations, so they compare only between sites with like neighbours, and to about 0.03 electron. In our tests an imbalance of under 0.2 electron followed the gradient poorly.", "Where the asymmetry is near 1, Vzz's sign and axis say little.", "The remaining notes are on the crystal's structure and ground state.", "In r²SCAN, a gap as narrow as this crystal's is often half the real one, or less."]}, "run_times": {"this_property": ["r²SCAN single point with electric field gradients (10 atoms, 192 k-points): 14 s on 4 vCPUs (AMD EPYC).", "r²SCAN single point (10 atoms, 192 k-points): 21 s on 4 vCPUs (AMD EPYC).", "Together these used 2.3 vCPU-minutes."]}}